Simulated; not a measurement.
{"formula": "Pr4Bi3", "space_group": "I-43d", "property": "plasma frequency and Fermi velocity", "method": {"name": "r²SCAN+rVV10", "program": "Our DFT code and BoltzTraP2 26.3.1", "known_error": "In our tests on 28 metals, its plasma frequencies missed the measured ones by 13% in the median and were mostly too high, most of all in the magnets Fe and FeSn, at 1.7 and 2.6 times the measured."}, "notes": ["BoltzTraP2 interpolated the bands from 29 irreducible k-points. The sums over the Fermi surface are at 300 K, without spin–orbit coupling. The plasma frequency is Drude's, unscreened. All electrons are taken to have one mean free path λ, which isn't calculated. Correlations that make electrons heavier are left out.", "These are the figures of the magnetic order that is given, and can change much with that order.", "The remaining notes are on the crystal's structure and ground state.", "Pr is calculated as trivalent, with its 4f electrons held in the core, so their moment and levels are left out. Its PAW file is pslibrary's, regenerated with an added f projector that was set by agreement with VASP.", "The ground state's values with spin–orbit coupling are our DFT code's without it, plus the changes that VASP finds in r²SCAN, since our DFT code can't add it with our PAW files that hold 4f electrons in the core."], "caution": "The crystal's structure or ground state is in some doubt; see the notes after the results.", "values": {"plasma_frequency_eV": 1.46, "rms_fermi_velocity_1e5_m_per_s": 1.72, "resistivity_times_mean_free_path_1e-16_ohm_m2": 45.7, "spin_polarisation_of_current_percent": 23}, "structure": {"cell": {"a": 9.72}, "sites": [["Pr", "16c", 0.0708, 0.0708, 0.0708], ["Bi", "12a", 0.375, 0, 0.25]], "relaxed_in": "r²SCAN+rVV10", "starting_structure": "a calculated one from the Materials Project"}, "ground_state": {"method": "r²SCAN+rVV10", "program": "our DFT code", "energy_above_hull_meV_per_atom": 23, "magnetic_order_without_4f_moments": "ferromagnetic"}, "notes_on_the_results": {"notes": ["The mean plasma frequency is 1.15 eV for the majority spin and 0.91 eV for the minority spin, which add in squares. In these sums the two spins have 0.35 and 0.56 states per eV and atom, with root-mean-square velocities of 2.17 and 1.36 × 10⁵ m/s. With one relaxation time, the current's spin polarisation is 23%, in favour of the majority spin.", "The remaining notes are on the crystal's structure and ground state.", "DFT often gives a metal weak moments, outside its 4f shells, that the real one lacks, so this one's may not be real."]}, "run_times": {"this_property": ["Our DFT code, r²SCAN+rVV10 single point with band energies, 3 runs (14 atoms, 6×6×6 k-mesh, spin-polarised): from 39 s (bands at 16 k-points) to 2.5 min (bands at 320 k-points) on 16 vCPUs (AMD EPYC), summing to 3.9 min.", "BoltzTraP2, band interpolation and Boltzmann transport, 2 runs (14 atoms): 3 s (14 bands, 16 irreducible k-points) and 3 s (15 bands, 29 irreducible k-points) on 4 vCPUs (AMD EPYC).", "Together these used 62 vCPU-minutes."]}}